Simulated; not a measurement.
{"formula": "MnTe", "space_group": "P2_1/m", "property": "relaxed structure and formation energy", "method": {"name": "r²SCAN+rVV10", "program": "dft", "known_error": "On layered crystals in our tests, it missed measured formation enthalpies by 0.08 eV per atom and volumes by 1.9% on average. Its competing phases and elements may have used any of our builds. Put on one zero, their energies agreed within 0.13 meV per atom in nine of ten, but about one magnetic run in fifty ended in another state."}, "notes": ["The values with spin–orbit coupling rest on a further run, with no atom moved and the spins started along c. All the others leave it out.", "The hull is built from a list of measured and predicted phases of these elements, in the same method. Most of those were relaxed by a learned potential and then loosely by DFT, which in a few left the potential's cell as it was.", "In our tests the cohesive energies of 22 transition metals missed by 0.4 eV per atom on average, and a compound carries its elements' errors in proportion.", "A label such as Mn1 counts that element's sites, in the structure's order.", "The formation energy is relative to antiferromagnetic δ-Mn (lower in r²SCAN+rVV10 than its usual form) and trigonal Te.", "Without a U, the gap in r²SCAN+rVV10 of a compound with moments on an open d shell can be several times too narrow.", "r²SCAN+rVV10 can choose the wrong magnetic order, or give one to a crystal that really has none."], "structure": {"cell": {"a": 7.57, "b": 4.152, "c": 10.731, "beta": 100.41}, "sites": [["Mn", "2e", 0.0574, 0.25, 0.4139], ["Mn", "2e", 0.1959, 0.25, 0.7266], ["Mn", "2e", 0.6091, 0.25, 0.0822], ["Te", "2e", 0.5564, 0.25, 0.8256], ["Te", "2e", 0.7346, 0.25, 0.4822], ["Te", "2e", 0.968, 0.25, 0.1617]], "relaxed_in": "r²SCAN+rVV10", "before_relaxation": {"source": "a calculated one from the Alexandria database", "space_group": "P2_1/m", "cell": {"a": 7.955, "b": 3.947, "c": 10.696, "beta": 105.08}, "sites": [["Mn", "2e", 0.0528, 0.25, 0.4331], ["Mn", "2e", 0.1824, 0.25, 0.6919], ["Mn", "2e", 0.6209, 0.25, 0.0901], ["Te", "2e", 0.5511, 0.25, 0.8235], ["Te", "2e", 0.7288, 0.25, 0.4873], ["Te", "2e", 0.9662, 0.25, 0.1826]]}}, "values": {"formation_energy_eV_per_atom": -0.506, "energy_above_hull_meV_per_atom": 62, "cohesive_energy_eV_per_atom": 3.49, "band_gap_eV": 0.71, "gap_is_direct": false, "least_direct_gap_eV": 0.83, "density_g_per_cm3": 5.48, "volume_Å3_per_atom": 27.64, "magnetic_order": "antiferromagnetic", "kind_of_order_is_decided_in_this_method": true, "net_moment_μB_per_formula_unit": 0.0, "formation_energy_with_spin_orbit_eV_per_atom": -0.497, "band_gap_with_spin_orbit_eV": 0.68, "dimensions_of_bonding": 2, "is_polar": false, "nearest_neighbours_Å": {"Mn–Te": 2.67}, "neighbours": {"Mn1": "4 Te (2 at 2.67 and 2 at 2.72 Å) and 5 Mn (2 at 3.01, 2 at 3.03 and 1 at 3.33 Å) [MnTe₄ tetrahedron, angles 99 to 116°]", "Mn2": "5 Te (1 at 2.74, 2 at 2.80 and 2 at 3.17 Å) and 5 Mn (2 at 3.03, 2 at 3.10 and 1 at 3.33 Å)", "Mn3": "4 Te (3 at 2.70 and 1 at 2.71 Å) and 4 Mn (2 at 3.02 and 2 at 3.10 Å) [MnTe₄ tetrahedron, angles 100 to 113°]", "Te1": "4 Mn (2 at 2.70, 1 at 2.71 and 1 at 2.74 Å)", "Te2": "5 Mn (1 at 2.67, 2 at 2.72 and 2 at 3.17 Å)", "Te3": "4 Mn (1 at 2.67, 1 at 2.70 and 2 at 2.80 Å)"}, "lowest_mixture_of_other_formulas": [{"formula": "Mn5Te4", "space_group": "I4/m", "share_of_atoms": 0.562, "formation_energy_eV_per_atom": -0.4, "structure_is_by_analogy": true}, {"formula": "Mn3Te4", "space_group": "C2/m", "share_of_atoms": 0.438, "formation_energy_eV_per_atom": -0.476, "structure_is_by_analogy": true}], "energy_above_that_mixture_meV_per_atom": -72}, "measured": ["Measured on MnTe (P63/mmc): band gap 1.3 eV (roughly, an indirect gap, at liquid-helium temperature, on a bulk sample).", "Measured on MnTe (P63/mmc): band gap 1.27 eV.", "Measured on MnTe (P63/mmc): cohesive energy 585 kJ/mol (heats of formation).", "Measured on MnTe (hexagonal, P63/mmc): density 6.2 g/cm³.", "Measured on MnTe (hexagonal, P63/mmc): density 6 g/cm³ (298 K).", "Measured on MnTe (α, NiAs type, P63/mmc): density 6.062 g/cm³ (298 K, X-ray unit cell volume).", "Measured on MnTe (NiAs type, P63/mmc): formation enthalpy -111.3 kJ/mol.", "Measured on MnTe (P63/mmc): formation enthalpy -108.7 kJ/mol (298 K).", "Measured on MnTe (P63/mmc): formation enthalpy -26.6 kcal/mol (298 K, calorimetry).", "Measured on MnTe (NiAs type, P63/mmc): optical gap 1.3 eV (approximate value).", "Measured on MnTe (NiAs type, P63/mmc): smallest direct gap 1.3 eV (approximate).", "Measured on MnTe (P63/mmc): volume 25.70 Å³/atom (300 K, diffraction).", "Measured on MnTe (P63/mmc): volume 25.25 Å³/atom (diffraction)."], "notes_on_the_results": {"notes": ["DFT reaches this structure both by itself and after a learned potential has taken the relaxation's first steps. No distortion of lower symmetry was looked for, except any that an order of spins or orbitals brings, so the crystal may be unstable against one.", "Through its 4 Te, Mn1 shares edges with 5 Mn, and corners with 5 Mn (Mn–Te–Mn 99 to 129°). Through its 5 Te, Mn2 shares edges with 7 Mn, and corners with 3 Mn (Mn–Te–Mn 110 to 129°). Through its 4 Te, Mn3 shares edges with 4 Mn, and corners with 4 Mn (Mn–Te–Mn 100 to 112°).", "The strongest bonds, judged by their lengths, form layers, and the shortest contact between those is Te–Te at 4.14 Å.", "The crystal lies 62 meV per atom above another structure of this formula, one from our own calculations in space group P4/nmm. That structure has a formation energy of −0.568 eV per atom and 29.0 Å³ per atom, and is listed with 4 atoms in its primitive cell. On its own mesh of k-points, that structure's gap is 1.4 eV in r²SCAN+rVV10 (a full calculation may find another magnetic order, and a gap that differs by about 1 eV).", "Another structure of this formula, a measured one (COD 1537607) in space group P6_3/mmc, lies 50 meV per atom below the crystal.", "This formula's usual form at room temperature is the measured one in space group P6_3/mmc, though that isn't the lowest in this calculation.", "The band gap is indirect, from the zone-boundary point k = (0, 0, 0.5) to the zone-boundary point k = (0.5, 0.5, 0). The least direct gap lies at the zone-boundary point k = (0, 0, 0.5). Here k is in the reciprocal axes of the conventional cell."]}, "run_times": {"relaxation_and_ground_state": ["The learned potential PET-OMat, first guess at the structure, which DFT may not use (12 atoms): 12 s on 4 vCPUs (Intel Xeon).", "r²SCAN+rVV10 single point, 2 runs (12 atoms, spin-polarised): 20 s (30 k-points) and 26 s (36 k-points) on 4 vCPUs (Intel Xeon).", "r²SCAN+rVV10 single point, 58 runs (spin-polarised, light settings): from 9 s (12 atoms, 140 k-points) to 57 s (24 atoms, 72 k-points) on 16 vCPUs, summing to 25 min.", "r²SCAN+rVV10 relaxation, 10 runs (spin-polarised): from 21 s (12 atoms, 48 k-points, 2 steps) to 2.4 min (12 atoms, 120 k-points, 8 steps) on 16 vCPUs, summing to 10 min.", "r²SCAN+rVV10 single point with band energies, 3 runs (12 atoms, spin-polarised): from 18 s (36 k-points, bands at 13 k-points) to 2.1 min (120 k-points, bands at 137 k-points) on 16 vCPUs (Intel Xeon), summing to 3.3 min.", "r²SCAN+rVV10+SOC single point with band energies (12 atoms, 36 k-points, bands at 13 k-points): 79 s on 16 vCPUs (Intel Xeon).", "Together these used 11 vCPU-hours."]}}